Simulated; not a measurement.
{"formula": "SrLaS2F", "space_group": "P4/nmm", "property": "band gap under pressure", "method": {"name": "r²SCAN, from cells of slightly less and more volume with the shape and atoms relaxed, at 0 K", "program": "dft", "known_error": "In our tests of r²SCAN on nine mostly stiff crystals without moments, the gap's dE/d ln V was on average 1.0 eV from the measured one and its dE/dP 7 meV per GPa, though a soft crystal's error per GPa can be many times that."}, "values": {"gap_slope_with_pressure_meV_per_GPa": -49.8, "gap_slope_with_log_volume_eV": 2.9, "least_direct_gap_slope_with_log_volume_eV": 2.9, "hydrostatic_bulk_modulus_GPa": 58.3}, "structure": {"origin_choice": 2, "cell": {"a": 4.125, "c": 14.277}, "sites": [["Sr", "2c", 0.25, 0.25, 0.0972], ["La", "2c", 0.25, 0.25, 0.6278], ["S", "2c", 0.25, 0.25, 0.4072], ["S", "2c", 0.25, 0.25, 0.8104], ["F", "2a", 0.75, 0.25, 0]], "relaxed_in": "r²SCAN", "starting_structure": "a calculated one from the Alexandria database"}, "ground_state": {"method": "r²SCAN", "program": "dft", "energy_above_hull_meV_per_atom": 122, "band_gap_eV": 0.7, "magnetic_order": "none"}, "notes_on_the_results": {"notes": ["With 2% less and more volume (steps of 0.02 in ln V), and the shape and atoms relaxed, the pressure changes by +1.21 and −1.12 GPa, which is a bulk modulus of 58.3 GPa. Each 1% of volume changes a by 0.28% and c by 0.43%.", "The r²SCAN gap changes by −58 meV when squeezed and by +58 meV when stretched, so dE/d ln V is 2.90 eV and dE/dP is −49.8 meV per GPa.", "The gap stays direct, so the least direct gap has nearly the same slope.", "The remaining notes are on the crystal's structure and ground state.", "At its size, the gap in r²SCAN is typically 20 to 40% too narrow, by our tests, and can be under half the real one."]}, "run_times": {"this_property": ["r²SCAN relaxation in a fixed cell, 5 runs (10 atoms, 243 k-points): from 5 s (3 steps) to 14 s (5 steps) on 16 vCPUs, summing to 46 s.", "r²SCAN single point with band energies, 3 runs (10 atoms, 128 k-points, bands at 30 k-points): 16 to 25 s each on 4 vCPUs (Intel Xeon), summing to 57 s.", "Together these used 16 vCPU-minutes."]}}